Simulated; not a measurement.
{"formula": "Cu2PdO4", "space_group": "C2/m", "property": "magnetic ground state among collinear orders", "method": {"name": "r²SCAN+U (U = 3 eV on Cu)", "program": "dft", "known_error": "It can choose the wrong order, or give one to a crystal that really has none, and on three antiferromagnets of divalent Cu in our tests, r²SCAN with a U made the strongest coupling 1.3 to 1.9 times the measured one. Its competing phases and elements may have used any of our builds. Put on one zero, their energies agreed within 0.13 meV per atom in nine of ten, but about one magnetic run in fifty ended in another state."}, "notes": ["The moments are spins alone, and a site's is that within a sphere whose radius is about 0.4 of its atom's shortest bond.", "A label such as O1 counts that element's sites, in the structure's order.", "In our tests on ten oxides and oxychlorides of divalent Cu, the gap in r²SCAN with a U missed measured ones by 0.4 eV on average, and was from 1.0 too narrow to 0.4 too wide.", "Where Cu is beyond divalent, the gap and the moments can be false: r²SCAN with a U gave both to LaCuO₃, whose films are paramagnetic metals (Wang et al., arXiv:2504.07369, 2025)."], "caution": "Some of these results are doubtful; see the notes after them.", "structure": {"cell": {"a": 10.438, "b": 3.191, "c": 4.913, "beta": 112.81}, "sites": [["Cu", "4i", 0.302, 0, 0.3249], ["Pd", "2a", 0, 0, 0], ["O", "4i", 0.1392, 0, 0.4164], ["O", "4i", 0.3933, 0, 0.065]], "relaxed_in": "r²SCAN+U (U = 3 eV on Cu)", "starting_structure": "a calculated one from the Alexandria database"}, "values": {"magnetic_order": "antiferromagnetic", "kind_of_order_is_decided_in_this_method": true, "net_moment_μB_per_formula_unit": 0.0, "site_moments_μB": {"Cu": [0.64, -0.64], "O1": [0.18, -0.18], "O2": [0.1, -0.1]}, "list_of_orders": [{"order": "the ground state's order (spins opposed in none of the Cu–Cu pairs at 2.85 Å, none at 3.35 Å and all at 3.82 Å)", "energy_meV_per_magnetic_atom": -8.9}, {"order": "spins opposed in half of the Cu–Cu pairs at 2.85 Å, half at 3.35 Å and all at 3.82 Å", "energy_meV_per_magnetic_atom": -5.4}, {"order": "spins opposed in none of the Cu–Cu pairs at 2.85 Å, all at 3.35 Å and all at 3.82 Å", "energy_meV_per_magnetic_atom": -4.2}, {"order": "spins opposed in all of the Cu–Cu pairs at 2.85 Å, all at 3.35 Å and all at 3.82 Å", "energy_meV_per_magnetic_atom": -2.7}, {"order": "parallel spins", "energy_meV_per_magnetic_atom": 0}]}, "ground_state": {"method": "r²SCAN+U", "program": "dft", "energy_above_hull_meV_per_atom": 104}, "notes_on_the_results": {"notes": ["By their coarse meshes of k-points, the list's energies can be several meV off.", "Spins are parallel out to 3.35 Å, and opposed in all of the Cu–Cu pairs at 3.81 Å and in none at 4.91 Å. The spins form (100) layers 1.0 to 3.8 Å apart, two up and two down.", "This is the lowest state found from 13 collinear starts. The list's distances and energies, per Cu, are from rougher runs with fewer k-points, on the structure relaxed from parallel spins. With the two compared states relaxed and with the full k-points, this state lies 9.1 meV per Cu below parallel spins. The list leaves out further states, from −0.6 up.", "The electrons with a U may settle in several states, and this is the lowest that a search found in this cell."]}}